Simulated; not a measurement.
{"formula": "Mg2GeSe4", "space_group": "Pnma", "property": "point defect", "of": {"defect": "Mn on Mg's site", "site": ["Mg", "4a", 0, 0, 0]}, "method": {"name": "r²SCAN supercell at one k-point, searched from several starting structures in PBEsol, corrected for its size, and set against HSE06's band edges", "program": "VASP 6.6.1, with our DFT code for the band edges and the permittivity, and pydefect 0.10.1 for the correction", "known_error": "Twenty-nine levels of Ti to Cu, nearly all in tetrahedral semiconductors, were 0.2 eV from measured ones on average, but both in gaps of over 3.5 eV were 0.8 too high; formation energies were 0.5 eV off for Schottky and Frenkel pairs, nearly all in halides, and a like calculation of neutral oxygen vacancies was 0.8 eV off."}, "notes": ["The remaining notes are on the crystal's structure and ground state.", "The gap in r²SCAN is typically 20 to 30% too narrow, by our tests."], "caution": "Some of these results are doubtful; see the notes after them.", "values": {"host_band_gap_eV": 2.43, "stable_charges": [2, 1, 0], "transition_levels": [{"charges": "+2/+1", "above_valence_band_eV": 0.15, "below_conduction_band_eV": 2.28}, {"charges": "+1/0", "above_valence_band_eV": 0.67, "below_conduction_band_eV": 1.75}], "formation_energy_with_fermi_level_at_valence_band_top_eV": {"+2": -0.77, "+1": -0.62, "0": 0.06, "-1": 2.67}, "formation_energy_with_fermi_level_in_mid_gap_eV": 0.06, "growth_for_these_energies": {"favours_the_defect": "most", "chemical_potentials_from_elements_at_0_K_eV": {"Mn": -1.41, "Mg": -2.52}, "in_equilibrium_with": ["solid GeSe₂ from the Materials Project", "solid MnSe from the Materials Project"]}, "unpaired_electrons": {"+2": 3, "+1": 4, "0": 5}, "capture_of_a_carrier": {"charge_before": 1, "captures": "electron", "zero_phonon_line_eV": 1.76, "relaxation_energy_eV": 0.4, "mean_phonon_energy_meV": 24, "huang_rhys_factor": null, "classical_barrier_to_nonradiative_capture_eV": null, "emission_peak_if_radiative_eV": 1.36, "emission_width_at_300_K_eV": 0.35}}, "structure": {"cell": {"a": 13.503, "b": 7.856, "c": 6.341}, "sites": [["Mg", "4a", 0, 0, 0], ["Mg", "4c", 0.2312, 0.25, 0.4968], ["Ge", "4c", 0.4116, 0.25, 0.9108], ["Se", "4c", 0.0709, 0.25, 0.748], ["Se", "4c", 0.4073, 0.25, 0.2787], ["Se", "8d", 0.168, 0.5157, 0.2458]], "relaxed_in": "r²SCAN", "starting_structure": "a calculated one from the Materials Project"}, "ground_state": {"method": "r²SCAN", "program": "our DFT code", "energy_above_hull_meV_per_atom": 0, "magnetic_order": "none"}, "notes_on_the_results": {"notes": ["Charges from +3 to −1 were calculated, in a supercell of 56 atoms whose images lie 10.1 Å apart. There, at one mean-value k-point, away from Γ, VASP relaxed 30 defect structures with PBEsol, and then, with r²SCAN, the best at each charge that the defect held. A relaxation stops, often at its first step in the second functional, once it is predicted to gain under 4 meV more in the first or 8 meV in the second, and that gain is counted. One that runs out of steps may have up to 50 meV left. The size correction (after Kumagai and Oba) uses a static permittivity of 9.8 to 11.5 by axis. Of two sites it is on the one that is lowest at a charge of +3, by 0.17 eV in PBEsol. Its other charges were started only there, and on another site its levels may differ.", "Aligned by the mean electrostatic potential, HSE06's valence-band top lies 0.34 eV below r²SCAN's, and its conduction-band bottom 0.22 eV above r²SCAN's, whose gap is 1.87 eV with the supercell's settings. Unless it is said below, a deep level stays put while those edges move, so its depth changes by that edge's shift.", "No negative state was found to be stable in the gap (though the crossing (0/−1) lies only 0.19 eV inside the conduction band).", "At a charge of +2, with three unpaired electrons and 85% of the atoms' spin on one Mn, it has 6 Se at 2.56 to 2.60 Å, where Mg had 6 Se at 2.71 to 2.76 Å. At a charge of +1, with four unpaired electrons and 91% of the atoms' spin on one Mn, it has 6 Se at 2.60 to 2.73 Å, where Mg had 6 Se at 2.71 to 2.76 Å. At a charge of 0, with five unpaired electrons and 96% of the atoms' spin on one Mn, it has 6 Se at 2.70 to 2.75 Å, where Mg had 6 Se at 2.71 to 2.76 Å.", "At a charge of +1 the defect can capture an electron from the conduction-band bottom, which frees 1.76 eV. The atoms then move, by 2.9 amu^½ Å in mass-weighted distance, and give 0.40 eV to phonons, so the emission peaks at 1.36 eV. Of that relaxation, 0.12 eV is the correction for the cell's size, mostly for the ions' polarisation beyond it. The motion and its forces are only those within the cell. By the forces that set off that motion, the phonons' mean energy is 24 meV. That makes the band 0.23 eV wide at half its height in the cold, and 0.35 eV at 300 K. The classical barrier to capture and the Huang–Rhys factor are too sensitive to the small forces that were left on the initial structure to be given. Any error in HSE06's gap passes into these energies. Stiff modes rule the phonons' mean energy, so a Huang–Rhys factor made from it would be a lower bound. This isn't the light of a transition within Mn's own d or f shells, which wasn't calculated. In our tests in GaN, this method's emission peaks were 0.15 to 0.9 eV too low.", "Where Mn has a partly filled d or f shell, its levels are less sure, since r²SCAN misplaces such a shell. That near the valence-band top, and at so high a charge, (+2/+1) may not lie in the gap at all, given the error of the correction for the cell's size.", "With the Fermi level at the valence-band top, the formation energy is 1.92 eV at a charge of +3. By these runs that charge is never stable, and in a larger cell the defect may not keep it.", "Elemental Mn is taken as antiferromagnetic, body-centred cubic δ-Mn. That came out below α-Mn, the real form at room temperature, in the collinear magnetic orders that we calculated. With the Fermi level less than 0.62 eV above the valence-band top its energy is below zero, so it would form until it had pushed the Fermi level back.", "The level (+2/+1) lies inside r²SCAN's own valence band, and would leave the gap if it moved with that edge to HSE06's. Only the nearest neighbours are listed, so longer bonds may be left out. HSE06 often makes so wide a gap too narrow, by a few tenths of an eV or, in the widest, by over 2 eV, so levels may lie further from one edge or both than is given, and one just inside the true gap may be missed. The edges' error also passes into the formation energies of charged states, and of those with a shallow or localised carrier.", "The remaining notes are on the crystal's structure and ground state.", "Learned potentials relaxed some other structures of this formula and put them higher, and DFT didn't calculate them, so one may still be lower."]}, "run_times": {"this_property": ["Our DFT code, r²SCAN single point (28 atoms, 18 k-points): 24 s on 4 vCPUs (AMD EPYC).", "Our DFT code, HSE06 single point with band energies (28 atoms, 18 k-points, bands at 1 k-point): 2.7 min on 32 vCPUs (AMD EPYC).", "Our DFT code, r²SCAN single point with band energies (28 atoms, 32 k-points, bands at 4 k-points): 13 s on 16 vCPUs (AMD EPYC).", "Our DFT code, r²SCAN DFPT Γ-point phonons, permittivity and Born charges with their ground state (28 atoms, 24 k-points, further k-points of its own for the field's response): 5.5 min on 16 vCPUs (AMD EPYC).", "pydefect, finite-size charge corrections, 32 runs: 2 to 4 s each on 4 vCPUs, summing to 91 s.", "Its runs, timed or not, include those on the perfect crystal, and any on an element, but not those behind its hull of competing phases."]}}